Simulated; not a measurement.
{"formula": "Sr2Zn3Ga5", "space_group": "Ibam", "property": "electric field gradients and quadrupole couplings", "method": {"name": "r²SCAN", "program": "dft", "known_error": "In our tests on 74 crystals, 83 quadrupole couplings of various elements lay typically 10% from the measured ones, and within 25% four times in five, though small ones can be far off."}, "notes": ["The gradients are for atoms at rest. Vzz is the tensor's principal value of largest size. A coupling is the size of eQVzz/h, for the isotope's tabulated quadrupole moment Q (Stone, IAEA, INDC(NDS)-0833, 2021). A site's number counts its element's sites in the structure's order."], "caution": "Some of these results are doubtful; see the notes after them.", "values": {"sites": {"Sr": {"Vzz_1e21_V_per_m2": 2.49, "asymmetry": 0.04, "isotope": "87Sr", "quadrupole_coupling_size_MHz": 18.4, "highest_NQR_line_MHz": 3.06}, "Zn1": {"Vzz_1e21_V_per_m2": -2.25, "asymmetry": 0.43, "isotope": "67Zn", "quadrupole_coupling_size_MHz": 6.62, "highest_NQR_line_MHz": 1.92}, "Zn2": {"Vzz_1e21_V_per_m2": -1.38, "asymmetry": 0.31, "isotope": "67Zn", "quadrupole_coupling_size_MHz": 4.08, "highest_NQR_line_MHz": 1.2}, "Ga1": {"Vzz_1e21_V_per_m2": -6.93, "asymmetry": 0.09, "Vzz_axis": "along a", "isotope": "69Ga", "quadrupole_coupling_size_MHz": 28.7, "highest_NQR_line_MHz": 14.3}, "Ga2": {"Vzz_1e21_V_per_m2": -5.69, "asymmetry": 0.15, "Vzz_axis": "along a", "isotope": "69Ga", "quadrupole_coupling_size_MHz": 23.5, "highest_NQR_line_MHz": 11.8}, "Ga3": {"Vzz_1e21_V_per_m2": -1.53, "asymmetry": 0.49, "Vzz_axis": "towards a neighbouring Zn", "isotope": "69Ga", "quadrupole_coupling_size_MHz": 6.33, "highest_NQR_line_MHz": 3.29}}}, "structure": {"cell": {"a": 10.907, "b": 12.183, "c": 6.093}, "sites": [["Sr", "8j", 0.2493, 0.3745, 0], ["Zn", "4a", 0, 0, 0.25], ["Zn", "8j", 0.1329, 0.6243, 0], ["Ga", "4b", 0.5, 0, 0.25], ["Ga", "8g", 0, 0.2484, 0.25], ["Ga", "8j", 0.1356, 0.1238, 0]], "relaxed_in": "r²SCAN", "starting_structure": "a calculated one from the Alexandria database"}, "ground_state": {"method": "r²SCAN", "program": "dft", "energy_above_hull_meV_per_atom": 5, "magnetic_order": "none"}, "notes_on_the_results": {"notes": ["By Löwdin's projections, Ga1's p orbital along the axis of Vzz holds 1.03 electrons, and the two across it 0.77 each on average; Ga2's p orbital along the axis of Vzz holds 0.87 electrons, and the two across it 0.73 each on average; Ga3's p orbital along the axis of Vzz holds 0.96 electrons, and the two across it 0.86 each on average. These counts move charge from anions to cations, so they compare only between sites with like neighbours, and to about 0.03 electron. In our tests such counts followed large changes of a gradient, but not always those of about 10%.", "At Sr, Zn1 and Zn2, a coarser mesh of k-points may change the gradient by up to a quarter, or by 0.04 × 10²¹ V/m² where it is small."]}, "run_times": {"this_property": ["r²SCAN single point with electric field gradients, 2 runs (20 atoms): 16 s (256 k-points) and 35 s (540 k-points) on 16 vCPUs (AMD EPYC).", "r²SCAN single point (20 atoms, 256 k-points): 37 s on 16 vCPUs (AMD EPYC).", "Together these used 23 vCPU-minutes."]}}